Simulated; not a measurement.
{"formula": "TeSe3O", "space_group": "P1", "property": "piezoelectric response", "method": {"name": "r²SCAN+rVV10, from the Berry phases and stresses of strained cells, the Born charges and the vibrations at Γ, at 0 K, with the response to a field in r²SCAN", "program": "dft", "known_error": "In our tests of r²SCAN on three crystals like wurtzite, d₃₃ was 2 to 20% from the measured one, and a soft crystal's coefficients, or those whose electrons' and atoms' parts largely cancel, can be much further off."}, "notes": ["The coefficients are the independent ones of one domain, in Voigt's notation, with x along a and y in the plane of a and b. e is for a held strain, and d for a free crystal. Both change sign in the inverted crystal.", "The values leave out spin–orbit coupling.", "The remaining notes are on the crystal's structure and ground state.", "The gap in r²SCAN+rVV10 is typically 20 to 30% too narrow, by our tests.", "With spin–orbit coupling a gap in r²SCAN+rVV10 is usually too narrow, so it needn't be nearer the real one than the gap without."], "values": {"largest_longitudinal_e_C_per_m2": 1.29, "largest_longitudinal_d_pC_per_N": 75.2, "largest_shear_d_pC_per_N": 130, "size_of_hydrostatic_d_pC_per_N": 50.4, "largest_longitudinal_g_mV_m_per_N": 370, "largest_thickness_coupling_k2_percent": 39.6, "largest_shear_thickness_coupling_k2_percent": 38.3, "largest_clamped_film_e31f_C_per_m2": 0.99, "largest_harvesting_figure_GPa": 5.1, "e_C_per_m2": {"e11": 1.28, "e12": 0.34, "e13": 0.05, "e14": -0.08, "e15": 0.04, "e16": 0.01, "e21": -0.14, "e22": 0.94, "e23": 0.8, "e24": 0.25, "e25": -0.09, "e26": 0.2, "e31": -0.02, "e32": 0.01, "e33": 0.24, "e34": 0.21, "e35": -0.09, "e36": -0.09}, "d_pC_per_N": {"d11": 63.6, "d12": -6.0, "d13": -14.5, "d14": -22.0, "d15": 11.8, "d16": -26.5, "d21": -36.2, "d22": 31.7, "d23": 30.1, "d24": 42.1, "d25": -13.7, "d26": 40.5, "d31": -5.9, "d32": 2.0, "d33": 8.8, "d34": 20.6, "d35": -4.0, "d36": -3.1}}, "structure": {"cell": {"a": 4.292, "b": 6.213, "c": 9.954, "alpha": 101.27, "beta": 98.02, "gamma": 95.71}, "sites": [["Te", "1a", 0, 0, 0], ["Te", "1a", 0.3267, 0.5529, 0.8576], ["Se", "1a", 0.1193, 0.5622, 0.3597], ["Se", "1a", 0.2708, 0.9002, 0.7171], ["Se", "1a", 0.2645, 0.2219, 0.4055], ["Se", "1a", 0.4219, 0.3339, 0.0748], ["Se", "1a", 0.8498, 0.7148, 0.5411], ["Se", "1a", 0.8767, 0.9728, 0.251], ["O", "1a", 0.3326, 0.8015, 0.0154], ["O", "1a", 0.7718, 0.6078, 0.887]], "relaxed_in": "r²SCAN+rVV10", "starting_structure": "a calculated one from the Alexandria database"}, "ground_state": {"method": "r²SCAN+rVV10", "program": "dft", "energy_above_hull_meV_per_atom": 111, "magnetic_order": "none"}, "notes_on_the_results": {"notes": ["Elastic constants, with the atoms free and no field: C₁₁ = 25.3, C₁₂ = 8.7, C₁₃ = 8.0, C₂₂ = 40.0, C₂₃ = 7.7, C₃₃ = 24.1, C₄₄ = 10.0, C₅₅ = 16.4 and C₆₆ = 11.5 GPa, among others.", "The longitudinal e is largest in size along (x, y, z) = (−1.00, 0.05, 0.00), at −1.29 C/m². Of that, −0.07 comes from the electrons with the atoms held, and −1.22 from the atoms' shifts.", "A plate's most nearly longitudinal thickness vibration has a coupling k² of up to 39.6%, with the plate's normal along (x, y, z) = (0.98, −0.17, 0.09). Along it, the static permittivity with the cell held is 11.9, and the stiffness against stretching is 22 GPa. A shear thickness vibration's k² is up to 38.3%, with the normal along (x, y, z) = (−0.69, 0.63, 0.35). Its motion is along (x, y, z) = (0.72, 0.19, 0.67), with an e of 0.86 C/m² in size and a stiffness at zero field of 6.9 GPa. The static permittivity along that normal is 19.4.", "In a film that its substrate holds in the plane, the transverse coefficient e₃₁,f, which is the charge on its faces for a stretch in the plane, is up to 0.99 C/m² in size, with the film's normal along (x, y, z) = (0.70, −0.68, 0.19). With that normal, e₃₁,f is −0.99 C/m² for a stretch along (x, y, z) = (0.18, 0.44, 0.88), against −0.06 for one across that. Of the −0.99, −0.02 comes from the electrons with the atoms held, and −0.97 from the atoms' shifts. The harvesting figure e₃₁,f²/ε is up to 5.1 GPa, with the normal along (x, y, z) = (0.67, 0.18, 0.73), where e₃₁,f is 0.79 C/m² in size and the film's relative permittivity is 13.7.", "In size, the largest longitudinal d is 75.2 pC/N, along (x, y, z) = (0.95, −0.32, 0.07). The largest voltage coefficient g of a plate with electrodes on its faces, which is d over the free crystal's permittivity, both along its normal, is 370 mV m/N, along (x, y, z) = (0.98, −0.17, 0.14). The largest shear coefficient of any cut is 130 pC/N in size, with the field along (x, y, z) = (−0.62, 0.72, 0.31), and the shear in a plane that contains the field. The hydrostatic coefficient, which is the polarisation that an equal pressure on all sides gives, is 50.4 pC/N in size."]}, "run_times": {"this_property": ["r²SCAN+rVV10 finite-difference Γ-point phonons with their ground state (10 atoms, 80 k-points): 3.4 min on 16 vCPUs (AMD EPYC).", "r²SCAN DFPT permittivity and Born charges with their ground state (10 atoms, 80 k-points, further k-points of its own for the field's response): 6 s on one H100 GPU.", "r²SCAN+rVV10 single point with Berry-phase polarisation, 13 runs (10 atoms, 192 k-points): 17 to 28 s each on 16 vCPUs (AMD EPYC), summing to 4.5 min.", "Together these used 2.1 vCPU-hours and 6 s of an H100."]}}